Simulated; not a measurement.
{"formula": "La4IrPdTe2", "space_group": "P2/m", "property": "Mössbauer parameters", "of": {"nucleus": "193Ir"}, "method": {"name": "r²SCAN+rVV10", "program": "our DFT code", "known_error": "In our tests its isomer shifts missed 7 measured ones by 0.12 mm/s on average, of a range of 2.5, but none was in an alloy."}, "notes": ["The parameters are for atoms at rest. They are calculated with harder PAW data than usual. Velocities are for the γ ray of 73 keV. The splitting has the sign of eQVzz, for the ground level's tabulated quadrupole moment Q of +751 mb (Stone, IAEA, INDC(NDS)-0833, 2021).", "The hyperfine field rests on the calculated magnetic order, leaves out its orbital and dipolar parts, which can be as large, and isn't given as a value. It has hardly been tested at this nucleus, and may be several times off.", "The isomer shift is against Ir metal, from the density at the nucleus by a straight line that is fitted to the measured shifts of 7 sites. So few sites make the known error itself unsure, and five of them are complex ions, which we calculated in salts of our own choice. We have compared this nucleus's splitting with measurement in only one oxide, where they agreed.", "Spin–orbit coupling is left out, which can move the gradients at and beside Ir and Te. In our tests it moved some heavy elements' by next to nothing, and Bi's in Bi₂Se₃ by over half.", "The gradients are those of the magnetic state, whose order, uneven filling of the orbitals or slight distortion can give a site a gradient or an asymmetry that the structure's symmetry forbids.", "In our repeats, our DFT code's and VASP's largest splittings of this nucleus differed by over a quarter in 8 of 34 crystals."], "caution": "The crystal's structure or ground state is in some doubt; see the notes after the results.", "values": {"sites": {"Ir": {"isomer_shift_mm_per_s": 3.68, "contact_hyperfine_field_T": null}}}, "structure": {"cell": {"a": 7.432, "b": 4.285, "c": 8.029, "beta": 107.47}, "sites": [["La", "2m", 0.2496, 0, 0.786], ["La", "2n", 0.2296, 0.5, 0.2121], ["Ir", "1a", 0, 0, 0], ["Pd", "1e", 0.5, 0.5, 0], ["Te", "1f", 0, 0.5, 0.5], ["Te", "1g", 0.5, 0, 0.5]], "relaxed_in": "r²SCAN+rVV10", "starting_structure": "a calculated one from the Alexandria database"}, "ground_state": {"method": "r²SCAN+rVV10", "program": "our DFT code", "energy_above_hull_meV_per_atom": 56, "magnetic_order": "ferromagnetic", "kind_of_order_is_decided_in_this_method": false}, "notes_on_the_results": {"notes": ["At Ir the calculation gives a contact hyperfine field of −0.6 T, counted as positive along the crystal's net spin moment.", "By Löwdin's projections, Ir's d orbitals hold 8.16 electrons, and dxy + dx²−y² − (dxz + dyz)/2 − dz² is +0.05, with z along the axis of Vzz. These counts move charge from anions to cations, so they compare only between sites with like neighbours, and to about 0.03 electron. A positive imbalance makes Vzz more positive, but uneven p orbitals, which aren't counted, often outweigh it.", "The remaining notes are on the crystal's structure and ground state.", "DFT often gives a metal weak moments that the real one lacks, so this one's may not be real."]}, "run_times": {"this_property": ["Our DFT code, r²SCAN+rVV10 single point with electric field gradients, 2 runs (8 atoms, spin-polarised, 800 eV cutoff): 6.5 min (792 k-points) and 15 min (1,680 k-points) on 16 vCPUs (AMD EPYC).", "Our DFT code, r²SCAN+rVV10 single point (8 atoms, 384 k-points, spin-polarised): 75 s on 16 vCPUs (AMD EPYC).", "Together these used 5.9 vCPU-hours."]}}